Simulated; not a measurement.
{"formula": "ZnCoCr4O8", "space_group": "F-43m", "property": "surface energy and band edges", "of": {"face": "(1 1 1)", "terminations": ["Zn, with 3 O at 0.66 Å beneath it as cut", "Cr, with Co at 0.61 Å beneath it as cut"]}, "method": {"name": "r²SCAN+U (U = 2.3 eV on Co and 1 eV on Cr) on a slab", "program": "dft"}, "notes": ["The cut breaks 10.0 Cr–O (1.99 to 2.00 Å), 3.3 Co–O (1.98 Å) and 3.3 Zn–O (1.97 Å) bonds per nm², for the two new faces together.", "The slab's two sides differ, so its energy and stress are their means, and any pair of numbers is in the order of the terminations.", "With a U, the d or f electrons at a face may have several states, and no other was sought.", "The slab is bare and stoichiometric. A learned potential (PET-OMat) chose its cut.", "The remaining notes are on the crystal's structure and ground state.", "In our tests on oxides, the gap in r²SCAN with a U missed measured ones by 0.5 eV on average, and was about as often too wide as too narrow.", "r²SCAN+U can choose the wrong magnetic order, or give one to a crystal that really has none."], "caution": "Some of these results are doubtful; see the notes after them.", "values": {"mean_surface_energy_J_per_m2": null, "ionisation_energy_eV": null, "electron_affinity_eV": null}, "structure": {"cell": {"a": 8.339}, "sites": [["Zn", "4a", 0, 0, 0], ["Co", "4c", 0.25, 0.25, 0.25], ["Cr", "16e", 0.625, 0.625, 0.625], ["O", "16e", 0.3867, 0.3867, 0.3867], ["O", "16e", 0.8639, 0.8639, 0.8639]], "relaxed_in": "r²SCAN+U (U = 2.3 eV on Co and 1 eV on Cr)", "starting_structure": "a calculated one from the Materials Project", "slab": {"atoms": 84, "thickness_A": 28.9, "surface_cell": {"a": 5.88, "b": 5.88, "gamma": 60.5}}}, "ground_state": {"method": "r²SCAN+U", "program": "dft", "energy_above_hull_meV_per_atom": 1, "magnetic_order": "antiferromagnetic", "kind_of_order_is_decided_in_this_method": false}, "notes_on_the_results": {"notes": ["Those differ slightly, which adds to the error of any difference between the runs, and can by itself fail a check.", "As cut, the slab has an electric field inside, from a polar cut or from charge that passes between its sides, and it wasn't relaxed. Another termination of this face needn't have one. Such a field tilts a slab's levels, and makes its energy depend on its thickness. So its figures are unreliable, and none is given as a value.", "The remaining notes are on the crystal's structure and ground state.", "The magnetic order is undecided, since the lowest states are too close to rank with confidence.", "The gap depends on the order: in r²SCAN+U and on the same k-points, another state, with a net moment of 3.0 μB per formula unit, has a gap that is 0.35 eV narrower.", "In its magnetic order, a distortion strains the crystal by up to 0.5% and shifts atoms by up to 0.02 Å, which is averaged out in the structure that is given."], "on_the_method": {"known_error": "None applies, since it gives no value."}}, "run_times": {"this_property": ["The learned potential PET-OMat, first guess at the structure, which DFT may not use (28 atoms): 9 s on 4 vCPUs (AMD EPYC).", "The learned potential PET-OMat, screening and relaxations of candidate slabs, 8 runs: from 11 s (at most 96 atoms) to 3.6 min (at most 200 atoms, 3 faces) on 16 vCPUs, summing to 13 min.", "r²SCAN+U single point, 31 runs (spin-polarised): from 12 s (28 atoms, 48 k-points) to 13 min (168 atoms, 9 k-points, cell with vacuum) on 16 vCPUs, summing to 2.0 h.", "r²SCAN+U single point, 10 runs (spin-polarised, cell with vacuum): from 22 min (112 atoms, 60 k-points) to 3.2 h (252 atoms, 24 k-points) on 32 vCPUs, summing to 9.1 h.", "r²SCAN+U relaxation in a fixed cell, 9 runs (spin-polarised): from 49 s (28 atoms, 48 k-points, 5 steps) to 25 min (84 atoms, 6 k-points, cell with vacuum, 22 steps) on 16 vCPUs, summing to 88 min.", "r²SCAN+U relaxation in a fixed cell, 2 runs (168 atoms, 9 k-points, spin-polarised, cell with vacuum, 7 steps): 13 to 22 min each on 32 vCPUs.", "r²SCAN+U single point with band energies, 4 runs (spin-polarised, cell with vacuum): from 8.1 min (140 atoms, 8 k-points, bands at 22 k-points) to 25 min (168 atoms, 9 k-points, bands at 14 k-points) on 16 vCPUs, summing to 63 min.", "r²SCAN+U single point with band energies (28 atoms, 24 k-points, bands at 1 k-point, spin-polarised): 54 s on 4 vCPUs (Intel Xeon).", "HSE06 single point with band energies (28 atoms, 24 k-points, bands at 2 k-points, spin-polarised): 60 s on 16 vCPUs (AMD EPYC).", "HSE06 single point, 4 runs (spin-polarised, cell with vacuum): from 2.6 h (84 atoms, 6 k-points) to 14 h (112 atoms, 4 k-points) on 32 vCPUs, summing to 29 h.", "HSE06 single point, with its SCF unconverged, 3 runs (spin-polarised, cell with vacuum): from 14 min (84 atoms, 6 k-points) to 48 min (112 atoms, 4 k-points) on 32 vCPUs, summing to 1.7 h.", "r²SCAN+U single point, with its SCF unconverged (84 atoms, 16 k-points, spin-polarised, cell with vacuum): 2.5 h on 16 vCPUs (AMD EPYC).", "r²SCAN+U single point, with its SCF unconverged (84 atoms, 100 k-points, spin-polarised, cell with vacuum): 15 h on 32 vCPUs (Intel Xeon).", "r²SCAN+U single point, out of memory (84 atoms, 16 k-points, spin-polarised, cell with vacuum): 10 s on 16 vCPUs (Intel Xeon).", "r²SCAN+U single point, out of memory (84 atoms, 100 k-points, spin-polarised, cell with vacuum): 19 s on 32 vCPUs (Intel Xeon).", "r²SCAN+U single point (84 atoms, 16 k-points, spin-polarised, cell with vacuum): 87 min on 16 vCPUs (Intel Xeon).", "r²SCAN+U single point (84 atoms, 100 k-points, spin-polarised, cell with vacuum): 3.6 h on 32 vCPUs (Intel Xeon).", "r²SCAN+U single point, unfinished (252 atoms, 24 k-points, spin-polarised, cell with vacuum): 2.6 h on 32 vCPUs (AMD EPYC).", "Together these used 2116 vCPU-hours.", "These runs were for 12 cuts of its faces together."]}}